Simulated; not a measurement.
{"formula": "Y2WO6", "space_group": "P2_12_12_1", "property": "Raman spectrum", "method": {"name": "harmonic modes at Γ, from force constants, Born charges and Raman tensors by perturbation theory in r²SCAN, with Placzek's formula for a powder's areas at 532 nm and 300 K, off resonance", "program": "The DFT code, with our own scripts for the modes, their symmetries and their areas", "known_error": "In our tests on 40 insulators, half of 110 measured Raman lines were met within 1.4%, and nine in ten within 7%; the line of largest area was the one that is measured strongest in 8 of 10 crystals (whose spectra we took from memory), and no efficiency was set against a measured one."}, "notes": ["Strongest means of largest area. Widths aren't calculated, and a narrow line may stand taller.", "Only a few kinds of bond are examined in naming a mode's motion, so it may also stretch others.", "Polar modes are given at their transverse frequencies, with only the Raman area that is scattered within about 15 cm⁻¹ of those. Their longitudinal and oblique waves scatter at other frequencies, and are left out of the lines, the total and the shares.", "Stability away from Γ wasn't calculated.", "The values leave out spin–orbit coupling.", "The remaining notes are on the crystal's structure and ground state.", "A real form can lie above another if it is made at high pressure or temperature. DFT can also misrank two forms, as r²SCAN puts rutile above anatase, and hcp Co above bcc.", "In a wide-gap oxide of Ti, V, Nb, Ta, Mo or W, the gap in r²SCAN is typically 0 to 15% below the measured edge of absorption, by our tests."], "caution": "Some of these results are doubtful; see the notes after them.", "structure": {"cell": {"a": 5.231, "b": 8.58, "c": 20.807}, "sites": [["Y", "4a", 0.0083, 0.2478, 0.3006], ["Y", "4a", 0.0397, 0.7447, 0.932], ["Y", "4a", 0.0426, 0.0859, 0.0652], ["Y", "4a", 0.0886, 0.1041, 0.8347], ["W", "4a", 0.0142, 0.4773, 0.811], ["W", "4a", 0.0674, 0.4812, 0.0569], ["O", "4a", 0.1228, 0.8266, 0.6331], ["O", "4a", 0.1025, 0.8171, 0.4014], ["O", "4a", 0.179, 0.6218, 0.753], ["O", "4a", 0.1786, 0.1092, 0.3804], ["O", "4a", 0.1851, 0.0456, 0.502], ["O", "4a", 0.2074, 0.4517, 0.6212], ["O", "4a", 0.2139, 0.3793, 0.5025], ["O", "4a", 0.2081, 0.1263, 0.6407], ["O", "4a", 0.2262, 0.3181, 0.7784], ["O", "4a", 0.2407, 0.3249, 0.016], ["O", "4a", 0.2279, 0.4455, 0.3711], ["O", "4a", 0.2456, 0.0283, 0.2503]], "relaxed_in": "r²SCAN", "starting_structure": "a measured one from the Crystallography Open Database"}, "values": {"lines_allowed_by_symmetry": 213, "strongest_line_cm-1": 835, "strongest_line_percent_of_area": 14, "strongest_line_efficiency_1e-9_per_cm_per_sr": 140, "total_efficiency_1e-9_per_cm_per_sr": 980, "lines": [{"frequency_cm-1": 35, "symmetry": "A", "area_percent_of_strongest": null, "kinetic_energy_and_motion": "Y 41%, W 37%, O 22%"}, {"frequency_cm-1": 41, "symmetry": "A", "area_percent_of_strongest": null, "kinetic_energy_and_motion": "Y 41%, W 37%, O 22%"}, {"frequency_cm-1": 41, "symmetry": "B1", "area_percent_of_strongest": null, "kinetic_energy_and_motion": "W 42%, Y 38%, O 20%; shifts WO₆ groups"}, {"frequency_cm-1": 47, "symmetry": "B1", "area_percent_of_strongest": null, "kinetic_energy_and_motion": "W 43%, Y 30%, O 27%; shifts WO₆ groups"}, {"frequency_cm-1": 53, "symmetry": "B3", "area_percent_of_strongest": 16, "kinetic_energy_and_motion": "Y 55%, O 25%, W 19%"}, {"frequency_cm-1": 56, "symmetry": "B1", "area_percent_of_strongest": 15, "kinetic_energy_and_motion": "Y 62%, W 20%, O 18%"}, {"frequency_cm-1": 57, "symmetry": "A", "area_percent_of_strongest": 3, "kinetic_energy_and_motion": "Y 49%, W 33%, O 18%"}, {"frequency_cm-1": 59, "symmetry": "B2", "area_percent_of_strongest": 1, "kinetic_energy_and_motion": "Y 50%, O 26%, W 24%"}, {"frequency_cm-1": 70, "symmetry": "B3", "area_percent_of_strongest": "<1", "kinetic_energy_and_motion": "W 42%, Y 34%, O 24%; shifts WO₆ groups"}, {"frequency_cm-1": 72, "symmetry": "B2", "area_percent_of_strongest": "<1", "kinetic_energy_and_motion": "W 50%, Y 33%, O 17%; shifts WO₆ groups"}, {"frequency_cm-1": 75, "symmetry": "A", "area_percent_of_strongest": 8, "kinetic_energy_and_motion": "Y 50%, O 38%"}, {"frequency_cm-1": 77, "symmetry": "B3", "area_percent_of_strongest": 5, "kinetic_energy_and_motion": "Y 44%, W 42%"}, {"frequency_cm-1": 80, "symmetry": "B2", "area_percent_of_strongest": "<1", "kinetic_energy_and_motion": "W 53%, O 26%, Y 21%; shifts WO₆ groups"}, {"frequency_cm-1": 82, "symmetry": "B1", "area_percent_of_strongest": 4, "kinetic_energy_and_motion": "Y 41%, W 30%, O 29%"}, {"frequency_cm-1": 82, "symmetry": "A", "area_percent_of_strongest": 4, "kinetic_energy_and_motion": "Y 42%, W 38%, O 20%"}, {"frequency_cm-1": 84, "symmetry": "B2", "area_percent_of_strongest": 1, "kinetic_energy_and_motion": "Y 52%, W 25%, O 23%"}, {"frequency_cm-1": 86, "symmetry": "B2", "area_percent_of_strongest": "<1", "kinetic_energy_and_motion": "W 45%, Y 38%, O 18%; shifts WO₆ groups"}, {"frequency_cm-1": 87, "symmetry": "B1", "area_percent_of_strongest": 8, "kinetic_energy_and_motion": "Y 57%, W 26%, O 17%"}, {"frequency_cm-1": 89, "symmetry": "B3", "area_percent_of_strongest": 4, "kinetic_energy_and_motion": "Y 46%, W 33%, O 20%"}, {"frequency_cm-1": 96, "symmetry": "A", "area_percent_of_strongest": 14, "kinetic_energy_and_motion": "W 48%, O 31%, Y 21%; shifts WO₆ groups"}, {"frequency_cm-1": 100, "symmetry": "B3", "area_percent_of_strongest": 1, "kinetic_energy_and_motion": "W 42%, Y 32%, O 26%"}, {"frequency_cm-1": 104, "symmetry": "A", "area_percent_of_strongest": 10, "kinetic_energy_and_motion": "Y 47%, W 33%, O 20%"}, {"frequency_cm-1": 104, "symmetry": "B3", "area_percent_of_strongest": "<1", "kinetic_energy_and_motion": "Y 62%, O 20%, W 18%"}, {"frequency_cm-1": 107, "symmetry": "B2", "area_percent_of_strongest": "<1", "kinetic_energy_and_motion": "Y 45%, W 30%, O 25%"}, {"frequency_cm-1": 108, "symmetry": "B1", "area_percent_of_strongest": 1, "kinetic_energy_and_motion": "Y 43%, W 43%"}, {"frequency_cm-1": 114, "symmetry": "A", "area_percent_of_strongest": 10, "kinetic_energy_and_motion": "Y 51%, W 37%"}, {"frequency_cm-1": 114, "symmetry": "B3", "area_percent_of_strongest": "<1", "kinetic_energy_and_motion": "W 50%, Y 36%"}, {"frequency_cm-1": 116, "symmetry": "B2", "area_percent_of_strongest": "<1", "kinetic_energy_and_motion": "Y 44%, W 34%, O 22%"}, {"frequency_cm-1": 124, "symmetry": "B2", "area_percent_of_strongest": "<1", "kinetic_energy_and_motion": "Y 74%, O 17%"}, {"frequency_cm-1": 127, "symmetry": "B3", "area_percent_of_strongest": "<1", "kinetic_energy_and_motion": "Y 41%, O 34%, W 26%"}, {"frequency_cm-1": 128, "symmetry": "B1", "area_percent_of_strongest": "<1", "kinetic_energy_and_motion": "W 53%, O 29%, Y 18%; shifts WO₆ groups"}, {"frequency_cm-1": 133, "symmetry": "B1", "area_percent_of_strongest": 1, "kinetic_energy_and_motion": "Y 51%, O 28%, W 21%"}, {"frequency_cm-1": 134, "symmetry": "A", "area_percent_of_strongest": 27, "kinetic_energy_and_motion": "Y 54%, O 42%"}, {"frequency_cm-1": 138, "symmetry": "A", "area_percent_of_strongest": 3, "kinetic_energy_and_motion": "Y 43%, W 33%, O 23%"}, {"frequency_cm-1": 141, "symmetry": "B3", "area_percent_of_strongest": "<1", "kinetic_energy_and_motion": "O 79%, Y 19%; bends WO₆ groups"}, {"frequency_cm-1": 144, "symmetry": "B1", "area_percent_of_strongest": 6, "kinetic_energy_and_motion": "Y 77%, O 20%"}, {"frequency_cm-1": 145, "symmetry": "B2", "area_percent_of_strongest": 4, "kinetic_energy_and_motion": "Y 55%, O 34%"}, {"frequency_cm-1": 150, "symmetry": "A", "area_percent_of_strongest": 18, "kinetic_energy_and_motion": "Y 46%, O 41%"}, {"frequency_cm-1": 154, "symmetry": "B2", "area_percent_of_strongest": "<1", "kinetic_energy_and_motion": "Y 70%, O 25%"}, {"frequency_cm-1": 155, "symmetry": "A", "area_percent_of_strongest": 4, "kinetic_energy_and_motion": "Y 70%, O 23%"}, {"frequency_cm-1": 157, "symmetry": "B3", "area_percent_of_strongest": "<1", "kinetic_energy_and_motion": "Y 66%, O 20%"}, {"frequency_cm-1": 158, "symmetry": "B1", "area_percent_of_strongest": "<1", "kinetic_energy_and_motion": "Y 48%, O 40%"}, {"frequency_cm-1": 160, "symmetry": "B2", "area_percent_of_strongest": "<1", "kinetic_energy_and_motion": "Y 82%"}, {"frequency_cm-1": 161, "symmetry": "B3", "area_percent_of_strongest": 2, "kinetic_energy_and_motion": "Y 68%, O 23%"}, {"frequency_cm-1": 166, "symmetry": "B3", "area_percent_of_strongest": 1, "kinetic_energy_and_motion": "Y 56%, O 31%"}, {"frequency_cm-1": 167, "symmetry": "B1", "area_percent_of_strongest": "<1", "kinetic_energy_and_motion": "O 49%, Y 40%"}, {"frequency_cm-1": 170, "symmetry": "B1", "area_percent_of_strongest": 1, "kinetic_energy_and_motion": "Y 68%, O 21%"}, {"frequency_cm-1": 171, "symmetry": "B3", "area_percent_of_strongest": 1, "kinetic_energy_and_motion": "Y 54%, O 27%, W 19%"}, {"frequency_cm-1": 172, "symmetry": "A", "area_percent_of_strongest": 2, "kinetic_energy_and_motion": "Y 49%, O 30%, W 21%"}, {"frequency_cm-1": 173, "symmetry": "B2", "area_percent_of_strongest": "<1", "kinetic_energy_and_motion": "Y 55%, O 28%, W 17%"}, {"frequency_cm-1": 175, "symmetry": "A", "area_percent_of_strongest": "<1", "kinetic_energy_and_motion": "Y 57%, O 23%, W 20%"}, {"frequency_cm-1": 179, "symmetry": "B1", "area_percent_of_strongest": 1, "kinetic_energy_and_motion": "Y 57%, O 23%, W 20%"}, {"frequency_cm-1": 181, "symmetry": "B2", "area_percent_of_strongest": 1, "kinetic_energy_and_motion": "O 72%, Y 18%"}, {"frequency_cm-1": 182, "symmetry": "B3", "area_percent_of_strongest": "<1", "kinetic_energy_and_motion": "Y 63%, O 24%"}, {"frequency_cm-1": 182, "symmetry": "A", "area_percent_of_strongest": 1, "kinetic_energy_and_motion": "Y 67%, O 20%"}, {"frequency_cm-1": 185, "symmetry": "B2", "area_percent_of_strongest": 1, "kinetic_energy_and_motion": "Y 67%, W 17%, O 16%"}, {"frequency_cm-1": 186, "symmetry": "B1", "area_percent_of_strongest": "<1", "kinetic_energy_and_motion": "Y 63%, O 32%"}, {"frequency_cm-1": 187, "symmetry": "A", "area_percent_of_strongest": 2, "kinetic_energy_and_motion": "Y 70%, O 20%"}, {"frequency_cm-1": 189, "symmetry": "B3", "area_percent_of_strongest": "<1", "kinetic_energy_and_motion": "Y 65%, O 19%, W 16%"}, {"frequency_cm-1": 193, "symmetry": "B2", "area_percent_of_strongest": 2, "kinetic_energy_and_motion": "Y 54%, O 29%, W 17%"}, {"frequency_cm-1": 200, "symmetry": "A", "area_percent_of_strongest": 3, "kinetic_energy_and_motion": "Y 49%, O 40%"}, {"frequency_cm-1": 200, "symmetry": "B1", "area_percent_of_strongest": "<1", "kinetic_energy_and_motion": "O 49%, Y 43%"}, {"frequency_cm-1": 206, "symmetry": "B3", "area_percent_of_strongest": 1, "kinetic_energy_and_motion": "O 47%, Y 39%"}, {"frequency_cm-1": 207, "symmetry": "B1", "area_percent_of_strongest": 2, "kinetic_energy_and_motion": "Y 46%, O 28%, W 26%"}, {"frequency_cm-1": 208, "symmetry": "A", "area_percent_of_strongest": 1, "kinetic_energy_and_motion": "O 65%, Y 24%"}, {"frequency_cm-1": 210, "symmetry": "B2", "area_percent_of_strongest": 8, "kinetic_energy_and_motion": "Y 49%, O 30%, W 21%"}, {"frequency_cm-1": 214, "symmetry": "B3", "area_percent_of_strongest": 2, "kinetic_energy_and_motion": "Y 52%, O 27%, W 20%"}, {"frequency_cm-1": 218, "symmetry": "B3", "area_percent_of_strongest": "<1", "kinetic_energy_and_motion": "Y 59%, O 35%"}, {"frequency_cm-1": 219, "symmetry": "A", "area_percent_of_strongest": 1, "kinetic_energy_and_motion": "Y 64%, O 26%"}, {"frequency_cm-1": 224, "symmetry": "B2", "area_percent_of_strongest": "<1", "kinetic_energy_and_motion": "O 54%, Y 37%"}, {"frequency_cm-1": 224, "symmetry": "B1", "area_percent_of_strongest": "<1", "kinetic_energy_and_motion": "Y 64%, O 25%"}, {"frequency_cm-1": 227, "symmetry": "B1", "area_percent_of_strongest": "<1", "kinetic_energy_and_motion": "Y 60%, O 28%"}, {"frequency_cm-1": 227, "symmetry": "B2", "area_percent_of_strongest": "<1", "kinetic_energy_and_motion": "Y 49%, O 38%"}, {"frequency_cm-1": 234, "symmetry": "B3", "area_percent_of_strongest": 1, "kinetic_energy_and_motion": "O 70%, Y 27%"}, {"frequency_cm-1": 234, "symmetry": "A", "area_percent_of_strongest": 5, "kinetic_energy_and_motion": "O 51%, Y 40%"}, {"frequency_cm-1": 239, "symmetry": "B1", "area_percent_of_strongest": "<1", "kinetic_energy_and_motion": "O 69%, Y 23%"}, {"frequency_cm-1": 242, "symmetry": "B2", "area_percent_of_strongest": "<1", "kinetic_energy_and_motion": "Y 49%, O 43%"}, {"frequency_cm-1": 247, "symmetry": "A", "area_percent_of_strongest": 9, "kinetic_energy_and_motion": "O 67%, Y 18%"}, {"frequency_cm-1": 247, "symmetry": "B3", "area_percent_of_strongest": "<1", "kinetic_energy_and_motion": "O 66%, Y 26%; stretches Y–O"}, {"frequency_cm-1": 248, "symmetry": "B1", "area_percent_of_strongest": "<1", "kinetic_energy_and_motion": "O 56%, Y 38%"}, {"frequency_cm-1": 251, "symmetry": "A", "area_percent_of_strongest": 5, "kinetic_energy_and_motion": "O 47%, Y 45%"}, {"frequency_cm-1": 255, "symmetry": "B2", "area_percent_of_strongest": "<1", "kinetic_energy_and_motion": "O 81%"}, {"frequency_cm-1": 259, "symmetry": "B3", "area_percent_of_strongest": "<1", "kinetic_energy_and_motion": "O 51%, Y 33%, W 16%"}, {"frequency_cm-1": 260, "symmetry": "B3", "area_percent_of_strongest": "<1", "kinetic_energy_and_motion": "O 67%, Y 23%"}, {"frequency_cm-1": 260, "symmetry": "B1", "area_percent_of_strongest": 1, "kinetic_energy_and_motion": "O 78%; bends WO₆ groups"}, {"frequency_cm-1": 261, "symmetry": "B2", "area_percent_of_strongest": 5, "kinetic_energy_and_motion": "O 51%, Y 34%, W 15%"}, {"frequency_cm-1": 264, "symmetry": "A", "area_percent_of_strongest": 3, "kinetic_energy_and_motion": "O 70%, Y 19%"}, {"frequency_cm-1": 266, "symmetry": "B1", "area_percent_of_strongest": "<1", "kinetic_energy_and_motion": "O 54%, Y 35%"}, {"frequency_cm-1": 269, "symmetry": "A", "area_percent_of_strongest": "<1", "kinetic_energy_and_motion": "O 65%, Y 24%; bends WO₆ groups"}, {"frequency_cm-1": 270, "symmetry": "B3", "area_percent_of_strongest": "<1", "kinetic_energy_and_motion": "O 59%, Y 29%"}, {"frequency_cm-1": 274, "symmetry": "B1", "area_percent_of_strongest": "<1", "kinetic_energy_and_motion": "O 62%, Y 29%; stretches Y–O"}, {"frequency_cm-1": 275, "symmetry": "B2", "area_percent_of_strongest": 3, "kinetic_energy_and_motion": "O 68%, Y 24%"}, {"frequency_cm-1": 280, "symmetry": "A", "area_percent_of_strongest": "<1", "kinetic_energy_and_motion": "O 67%, Y 23%"}, {"frequency_cm-1": 282, "symmetry": "B3", "area_percent_of_strongest": "<1", "kinetic_energy_and_motion": "O 58%, Y 28%"}, {"frequency_cm-1": 282, "symmetry": "B2", "area_percent_of_strongest": "<1", "kinetic_energy_and_motion": "O 56%, Y 35%"}, {"frequency_cm-1": 285, "symmetry": "A", "area_percent_of_strongest": 1, "kinetic_energy_and_motion": "O 68%, Y 20%"}, {"frequency_cm-1": 287, "symmetry": "B1", "area_percent_of_strongest": 1, "kinetic_energy_and_motion": "O 64%, W 22%"}, {"frequency_cm-1": 289, "symmetry": "B2", "area_percent_of_strongest": "<1", "kinetic_energy_and_motion": "O 64%, W 19%, Y 17%"}, {"frequency_cm-1": 290, "symmetry": "B3", "area_percent_of_strongest": "<1", "kinetic_energy_and_motion": "O 76%, Y 16%"}, {"frequency_cm-1": 293, "symmetry": "B2", "area_percent_of_strongest": "<1", "kinetic_energy_and_motion": "O 75%, Y 21%"}, {"frequency_cm-1": 296, "symmetry": "B2", "area_percent_of_strongest": 1, "kinetic_energy_and_motion": "O 78%; bends WO₆ groups"}, {"frequency_cm-1": 297, "symmetry": "B1", "area_percent_of_strongest": "<1", "kinetic_energy_and_motion": "O 77%, Y 20%"}, {"frequency_cm-1": 298, "symmetry": "A", "area_percent_of_strongest": 2, "kinetic_energy_and_motion": "O 82%; bends WO₆ groups"}, {"frequency_cm-1": 308, "symmetry": "B3", "area_percent_of_strongest": 1, "kinetic_energy_and_motion": "O 81%"}, {"frequency_cm-1": 310, "symmetry": "B2", "area_percent_of_strongest": 2, "kinetic_energy_and_motion": "O 93%; bends WO₆ groups"}, {"frequency_cm-1": 311, "symmetry": "A", "area_percent_of_strongest": 1, "kinetic_energy_and_motion": "O 81%; bends WO₆ groups"}, {"frequency_cm-1": 312, "symmetry": "B1", "area_percent_of_strongest": "<1", "kinetic_energy_and_motion": "O 85%; bends WO₆ groups"}, {"frequency_cm-1": 317, "symmetry": "B3", "area_percent_of_strongest": "<1", "kinetic_energy_and_motion": "O 86%; bends WO₆ groups"}, {"frequency_cm-1": 317, "symmetry": "A", "area_percent_of_strongest": 1, "kinetic_energy_and_motion": "O 94%; bends WO₆ groups"}, {"frequency_cm-1": 319, "symmetry": "B1", "area_percent_of_strongest": "<1", "kinetic_energy_and_motion": "O 82%; bends WO₆ groups"}, {"frequency_cm-1": 325, "symmetry": "B2", "area_percent_of_strongest": "<1", "kinetic_energy_and_motion": "O 89%; bends WO₆ groups"}, {"frequency_cm-1": 327, "symmetry": "B1", "area_percent_of_strongest": "<1", "kinetic_energy_and_motion": "O 87%; bends WO₆ groups"}, {"frequency_cm-1": 334, "symmetry": "B2", "area_percent_of_strongest": "<1", "kinetic_energy_and_motion": "O 90%; bends WO₆ groups"}, {"frequency_cm-1": 346, "symmetry": "B3", "area_percent_of_strongest": "<1", "kinetic_energy_and_motion": "O 93%; bends WO₆ groups"}, {"frequency_cm-1": 349, "symmetry": "B1", "area_percent_of_strongest": 2, "kinetic_energy_and_motion": "O 93%; bends WO₆ groups"}, {"frequency_cm-1": 353, "symmetry": "A", "area_percent_of_strongest": 2, "kinetic_energy_and_motion": "O 93%; bends WO₆ groups"}, {"frequency_cm-1": 359, "symmetry": "B3", "area_percent_of_strongest": 3, "kinetic_energy_and_motion": "O 88%; bends WO₆ groups"}, {"frequency_cm-1": 361, "symmetry": "B1", "area_percent_of_strongest": 2, "kinetic_energy_and_motion": "O 85%; bends WO₆ groups"}, {"frequency_cm-1": 365, "symmetry": "B3", "area_percent_of_strongest": 1, "kinetic_energy_and_motion": "O 92%; bends WO₆ groups"}, {"frequency_cm-1": 369, "symmetry": "B2", "area_percent_of_strongest": 1, "kinetic_energy_and_motion": "O 90%; bends WO₆ groups"}, {"frequency_cm-1": 371, "symmetry": "B1", "area_percent_of_strongest": 5, "kinetic_energy_and_motion": "O 92%; stretches Y–O"}, {"frequency_cm-1": 371, "symmetry": "A", "area_percent_of_strongest": 2, "kinetic_energy_and_motion": "O 90%; bends WO₆ groups"}, {"frequency_cm-1": 379, "symmetry": "B2", "area_percent_of_strongest": "<1", "kinetic_energy_and_motion": "O 95%; bends WO₆ groups"}, {"frequency_cm-1": 390, "symmetry": "A", "area_percent_of_strongest": 3, "kinetic_energy_and_motion": "O 88%; bends WO₆ groups"}, {"frequency_cm-1": 390, "symmetry": "B3", "area_percent_of_strongest": 2, "kinetic_energy_and_motion": "O 90%; bends WO₆ groups"}, {"frequency_cm-1": 393, "symmetry": "A", "area_percent_of_strongest": 9, "kinetic_energy_and_motion": "O 90%; stretches Y–O"}, {"frequency_cm-1": 396, "symmetry": "B2", "area_percent_of_strongest": "<1", "kinetic_energy_and_motion": "O 90%; bends WO₆ groups"}, {"frequency_cm-1": 397, "symmetry": "B3", "area_percent_of_strongest": 1, "kinetic_energy_and_motion": "O 87%; stretches Y–O"}, {"frequency_cm-1": 397, "symmetry": "A", "area_percent_of_strongest": 3, "kinetic_energy_and_motion": "O 89%; bends WO₆ groups"}, {"frequency_cm-1": 402, "symmetry": "B1", "area_percent_of_strongest": "<1", "kinetic_energy_and_motion": "O 88%; bends WO₆ groups"}, {"frequency_cm-1": 409, "symmetry": "B2", "area_percent_of_strongest": 3, "kinetic_energy_and_motion": "O 90%; bends WO₆ groups"}, {"frequency_cm-1": 412, "symmetry": "B3", "area_percent_of_strongest": 9, "kinetic_energy_and_motion": "O 93%; bends WO₆ groups"}, {"frequency_cm-1": 415, "symmetry": "B1", "area_percent_of_strongest": 3, "kinetic_energy_and_motion": "O 93%; bends WO₆ groups"}, {"frequency_cm-1": 417, "symmetry": "B1", "area_percent_of_strongest": 5, "kinetic_energy_and_motion": "O 92%; bends WO₆ groups"}, {"frequency_cm-1": 418, "symmetry": "A", "area_percent_of_strongest": 2, "kinetic_energy_and_motion": "O 92%; bends WO₆ groups"}, {"frequency_cm-1": 428, "symmetry": "B2", "area_percent_of_strongest": "<1", "kinetic_energy_and_motion": "O 89%; bends WO₆ groups"}, {"frequency_cm-1": 429, "symmetry": "B2", "area_percent_of_strongest": "<1", "kinetic_energy_and_motion": "O 91%; bends WO₆ groups"}, {"frequency_cm-1": 433, "symmetry": "B3", "area_percent_of_strongest": "<1", "kinetic_energy_and_motion": "O 96%; bends WO₆ groups"}, {"frequency_cm-1": 436, "symmetry": "B1", "area_percent_of_strongest": "<1", "kinetic_energy_and_motion": "O 96%; bends WO₆ groups"}, {"frequency_cm-1": 442, "symmetry": "A", "area_percent_of_strongest": 14, "kinetic_energy_and_motion": "O 94%; bends WO₆ groups"}, {"frequency_cm-1": 443, "symmetry": "B3", "area_percent_of_strongest": "<1", "kinetic_energy_and_motion": "O 92%; bends WO₆ groups"}, {"frequency_cm-1": 465, "symmetry": "B1", "area_percent_of_strongest": 2, "kinetic_energy_and_motion": "O 92%; bends WO₆ groups"}, {"frequency_cm-1": 467, "symmetry": "B2", "area_percent_of_strongest": 4, "kinetic_energy_and_motion": "O 97%; bends WO₆ groups"}, {"frequency_cm-1": 468, "symmetry": "B2", "area_percent_of_strongest": 3, "kinetic_energy_and_motion": "O 94%; bends WO₆ groups"}, {"frequency_cm-1": 469, "symmetry": "A", "area_percent_of_strongest": 8, "kinetic_energy_and_motion": "O 93%; bends WO₆ groups"}, {"frequency_cm-1": 476, "symmetry": "B1", "area_percent_of_strongest": 1, "kinetic_energy_and_motion": "O 95%; bends WO₆ groups"}, {"frequency_cm-1": 479, "symmetry": "B3", "area_percent_of_strongest": 1, "kinetic_energy_and_motion": "O 96%; stretches Y–O"}, {"frequency_cm-1": 480, "symmetry": "A", "area_percent_of_strongest": 3, "kinetic_energy_and_motion": "O 96%; stretches Y–O"}, {"frequency_cm-1": 501, "symmetry": "B3", "area_percent_of_strongest": 3, "kinetic_energy_and_motion": "O 92%; bends WO₆ groups"}, {"frequency_cm-1": 503, "symmetry": "A", "area_percent_of_strongest": 5, "kinetic_energy_and_motion": "O 92%; bends WO₆ groups"}, {"frequency_cm-1": 506, "symmetry": "B3", "area_percent_of_strongest": 1, "kinetic_energy_and_motion": "O 97%; bends WO₆ groups"}, {"frequency_cm-1": 509, "symmetry": "B1", "area_percent_of_strongest": 1, "kinetic_energy_and_motion": "O 97%; bends WO₆ groups"}, {"frequency_cm-1": 521, "symmetry": "B2", "area_percent_of_strongest": 1, "kinetic_energy_and_motion": "O 95%; bends WO₆ groups"}, {"frequency_cm-1": 524, "symmetry": "B1", "area_percent_of_strongest": "<1", "kinetic_energy_and_motion": "O 95%; bends WO₆ groups"}, {"frequency_cm-1": 528, "symmetry": "A", "area_percent_of_strongest": 1, "kinetic_energy_and_motion": "O 98%; stretches Y–O"}, {"frequency_cm-1": 529, "symmetry": "B3", "area_percent_of_strongest": 1, "kinetic_energy_and_motion": "O 99%; stretches Y–O"}, {"frequency_cm-1": 532, "symmetry": "B2", "area_percent_of_strongest": 2, "kinetic_energy_and_motion": "O 99%; stretches W–O antisymmetrically"}, {"frequency_cm-1": 534, "symmetry": "B1", "area_percent_of_strongest": "<1", "kinetic_energy_and_motion": "O 99%; stretches W–O antisymmetrically"}, {"frequency_cm-1": 541, "symmetry": "B2", "area_percent_of_strongest": 2, "kinetic_energy_and_motion": "O 98%; bends WO₆ groups"}, {"frequency_cm-1": 542, "symmetry": "B3", "area_percent_of_strongest": 2, "kinetic_energy_and_motion": "O 97%; bends WO₆ groups"}, {"frequency_cm-1": 542, "symmetry": "B1", "area_percent_of_strongest": 1, "kinetic_energy_and_motion": "O 98%; bends WO₆ groups"}, {"frequency_cm-1": 543, "symmetry": "A", "area_percent_of_strongest": 24, "kinetic_energy_and_motion": "O 98%; bends WO₆ groups"}, {"frequency_cm-1": 551, "symmetry": "B2", "area_percent_of_strongest": 4, "kinetic_energy_and_motion": "O 97%; stretches Y–O"}, {"frequency_cm-1": 557, "symmetry": "B3", "area_percent_of_strongest": 1, "kinetic_energy_and_motion": "O 98%; bends WO₆ groups"}, {"frequency_cm-1": 557, "symmetry": "A", "area_percent_of_strongest": 17, "kinetic_energy_and_motion": "O 99%; bends WO₆ groups"}, {"frequency_cm-1": 560, "symmetry": "A", "area_percent_of_strongest": 2, "kinetic_energy_and_motion": "O 97%; bends WO₆ groups"}, {"frequency_cm-1": 565, "symmetry": "A", "area_percent_of_strongest": 1, "kinetic_energy_and_motion": "O 97%; stretches W–O antisymmetrically"}, {"frequency_cm-1": 565, "symmetry": "B2", "area_percent_of_strongest": "<1", "kinetic_energy_and_motion": "O 97%; stretches W–O antisymmetrically"}, {"frequency_cm-1": 566, "symmetry": "B1", "area_percent_of_strongest": 2, "kinetic_energy_and_motion": "O 98%; bends WO₆ groups"}, {"frequency_cm-1": 566, "symmetry": "B3", "area_percent_of_strongest": 1, "kinetic_energy_and_motion": "O 98%; bends WO₆ groups"}, {"frequency_cm-1": 572, "symmetry": "B2", "area_percent_of_strongest": 2, "kinetic_energy_and_motion": "O 97%; bends WO₆ groups"}, {"frequency_cm-1": 577, "symmetry": "B3", "area_percent_of_strongest": 4, "kinetic_energy_and_motion": "O 97%; stretches Y–O"}, {"frequency_cm-1": 579, "symmetry": "B1", "area_percent_of_strongest": 3, "kinetic_energy_and_motion": "O 97%; stretches W–O antisymmetrically"}, {"frequency_cm-1": 581, "symmetry": "A", "area_percent_of_strongest": 2, "kinetic_energy_and_motion": "O 98%; bends WO₆ groups"}, {"frequency_cm-1": 599, "symmetry": "B3", "area_percent_of_strongest": 2, "kinetic_energy_and_motion": "O 97%; stretches Y–O"}, {"frequency_cm-1": 605, "symmetry": "A", "area_percent_of_strongest": 9, "kinetic_energy_and_motion": "O 98%; stretches W–O antisymmetrically"}, {"frequency_cm-1": 607, "symmetry": "B2", "area_percent_of_strongest": 2, "kinetic_energy_and_motion": "O 98%; stretches W–O antisymmetrically"}, {"frequency_cm-1": 610, "symmetry": "B2", "area_percent_of_strongest": 4, "kinetic_energy_and_motion": "O 98%; stretches Y–O"}, {"frequency_cm-1": 611, "symmetry": "B1", "area_percent_of_strongest": 6, "kinetic_energy_and_motion": "O 97%; stretches W–O antisymmetrically"}, {"frequency_cm-1": 613, "symmetry": "B3", "area_percent_of_strongest": 6, "kinetic_energy_and_motion": "O 98%; bends WO₆ groups"}, {"frequency_cm-1": 614, "symmetry": "A", "area_percent_of_strongest": 3, "kinetic_energy_and_motion": "O 98%; bends WO₆ groups"}, {"frequency_cm-1": 618, "symmetry": "B3", "area_percent_of_strongest": 2, "kinetic_energy_and_motion": "O 98%; stretches W–O antisymmetrically"}, {"frequency_cm-1": 622, "symmetry": "A", "area_percent_of_strongest": 2, "kinetic_energy_and_motion": "O 98%; stretches W–O antisymmetrically"}, {"frequency_cm-1": 623, "symmetry": "B1", "area_percent_of_strongest": 1, "kinetic_energy_and_motion": "O 97%; bends WO₆ groups"}, {"frequency_cm-1": 629, "symmetry": "B2", "area_percent_of_strongest": 3, "kinetic_energy_and_motion": "O 98%; bends WO₆ groups"}, {"frequency_cm-1": 630, "symmetry": "B1", "area_percent_of_strongest": 8, "kinetic_energy_and_motion": "O 98%; bends WO₆ groups"}, {"frequency_cm-1": 643, "symmetry": "B3", "area_percent_of_strongest": 1, "kinetic_energy_and_motion": "O 96%; stretches W–O antisymmetrically"}, {"frequency_cm-1": 645, "symmetry": "B2", "area_percent_of_strongest": 2, "kinetic_energy_and_motion": "O 97%; stretches W–O antisymmetrically"}, {"frequency_cm-1": 650, "symmetry": "B1", "area_percent_of_strongest": 1, "kinetic_energy_and_motion": "O 96%; stretches W–O antisymmetrically"}, {"frequency_cm-1": 652, "symmetry": "B2", "area_percent_of_strongest": "<1", "kinetic_energy_and_motion": "O 95%; stretches W–O antisymmetrically"}, {"frequency_cm-1": 652, "symmetry": "A", "area_percent_of_strongest": "<1", "kinetic_energy_and_motion": "O 95%; stretches W–O antisymmetrically"}, {"frequency_cm-1": 654, "symmetry": "A", "area_percent_of_strongest": "<1", "kinetic_energy_and_motion": "O 95%; stretches W–O antisymmetrically"}, {"frequency_cm-1": 661, "symmetry": "B1", "area_percent_of_strongest": 3, "kinetic_energy_and_motion": "O 96%; stretches W–O antisymmetrically"}, {"frequency_cm-1": 668, "symmetry": "B2", "area_percent_of_strongest": 5, "kinetic_energy_and_motion": "O 95%; stretches W–O antisymmetrically"}, {"frequency_cm-1": 671, "symmetry": "B3", "area_percent_of_strongest": 5, "kinetic_energy_and_motion": "O 94%; stretches W–O antisymmetrically"}, {"frequency_cm-1": 683, "symmetry": "B1", "area_percent_of_strongest": 2, "kinetic_energy_and_motion": "O 93%; stretches W–O antisymmetrically"}, {"frequency_cm-1": 704, "symmetry": "B1", "area_percent_of_strongest": 1, "kinetic_energy_and_motion": "O 94%; stretches W–O antisymmetrically"}, {"frequency_cm-1": 704, "symmetry": "B3", "area_percent_of_strongest": "<1", "kinetic_energy_and_motion": "O 91%; stretches W–O antisymmetrically"}, {"frequency_cm-1": 707, "symmetry": "A", "area_percent_of_strongest": "<1", "kinetic_energy_and_motion": "O 92%; stretches W–O antisymmetrically"}, {"frequency_cm-1": 708, "symmetry": "B2", "area_percent_of_strongest": 2, "kinetic_energy_and_motion": "O 93%; stretches W–O antisymmetrically"}, {"frequency_cm-1": 721, "symmetry": "B3", "area_percent_of_strongest": 1, "kinetic_energy_and_motion": "O 91%; stretches W–O antisymmetrically"}, {"frequency_cm-1": 732, "symmetry": "B1", "area_percent_of_strongest": "<1", "kinetic_energy_and_motion": "O 91%; stretches W–O antisymmetrically"}, {"frequency_cm-1": 749, "symmetry": "A", "area_percent_of_strongest": 4, "kinetic_energy_and_motion": "O 91%; stretches W–O antisymmetrically"}, {"frequency_cm-1": 755, "symmetry": "B3", "area_percent_of_strongest": 2, "kinetic_energy_and_motion": "O 90%; stretches W–O antisymmetrically"}, {"frequency_cm-1": 761, "symmetry": "B2", "area_percent_of_strongest": "<1", "kinetic_energy_and_motion": "O 90%; stretches W–O antisymmetrically"}, {"frequency_cm-1": 809, "symmetry": "B2", "area_percent_of_strongest": "<1", "kinetic_energy_and_motion": "O 99%; stretches W–O symmetrically"}, {"frequency_cm-1": 809, "symmetry": "A", "area_percent_of_strongest": 87, "kinetic_energy_and_motion": "O 99%; stretches W–O symmetrically"}, {"frequency_cm-1": 813, "symmetry": "B1", "area_percent_of_strongest": "<1", "kinetic_energy_and_motion": "O 99%; stretches W–O symmetrically"}, {"frequency_cm-1": 814, "symmetry": "B3", "area_percent_of_strongest": "<1", "kinetic_energy_and_motion": "O 99%; stretches W–O symmetrically"}, {"frequency_cm-1": 835, "symmetry": "A", "area_percent_of_strongest": 100, "kinetic_energy_and_motion": "O 99%; stretches W–O symmetrically"}, {"frequency_cm-1": 835, "symmetry": "B3", "area_percent_of_strongest": "<1", "kinetic_energy_and_motion": "O 99%; stretches W–O symmetrically"}, {"frequency_cm-1": 836, "symmetry": "B1", "area_percent_of_strongest": "<1", "kinetic_energy_and_motion": "O 99%; stretches W–O symmetrically"}, {"frequency_cm-1": 837, "symmetry": "B2", "area_percent_of_strongest": 3, "kinetic_energy_and_motion": "O 98%; stretches W–O symmetrically"}], "optical_modes_by_where_symmetry_allows_them": {"Raman": "54A", "Raman and infrared": "53B1 + 53B2 + 53B3"}, "mean_electronic_permittivity": 4.28}, "ground_state": {"method": "r²SCAN", "program": "dft", "energy_above_hull_meV_per_atom": 25, "magnetic_order": "none"}, "notes_on_the_results": {"notes": ["Its lines under 50 cm⁻¹ aren't counted among the strongest, in the shares or in the efficiencies. They lie close to the laser's own line, and their areas go nearly as the inverse square of an unsure frequency. As calculated, and in percent of the strongest line above 50 cm⁻¹, those areas are 4 at 35, 4 at 41, 2 at 41 and under 1 at 47 cm⁻¹.", "The line at 809 cm⁻¹ is 87% as strong as the strongest, so a small error could make them change places.", "In the vibration at 835 cm⁻¹, with the largest move of an atom taken as 0.1 Å, the first-order changes of length include 0.00 to +0.10 Å for W–O (1.83 to 2.14 Å long, and changing most at 1.83) and −0.05 to 0.00 Å for Y–O (2.21 to 2.63 Å long, and changing most at 2.24).", "For the three strongest lines above 50 cm⁻¹, the sites with at least 15% of the kinetic energy are: O10 (37%), O2 (21%) and O5 (15%) in the A line at 835 cm⁻¹; O1 (27%), O9 (20%) and O12 (16%) in the A line at 809 cm⁻¹; Y4 (18%), O2 (16%) and Y1 (16%) in the A line at 134 cm⁻¹. An element's sites are numbered in the structure's order.", "The remaining notes are on the crystal's structure and ground state.", "The crystal lies 25 meV per atom above another structure of this formula, one from the Materials Project in space group P2/c."]}, "run_times": {"this_property": ["r²SCAN DFPT Γ-point phonons, permittivity and Born charges with their ground state (72 atoms, 12 k-points, further k-points of its own for the field's response): 19 min on 16 vCPUs (AMD EPYC).", "r²SCAN DFPT Raman tensors and χ⁽²⁾ with their ground state (72 atoms, 6 k-points, 12-point k-mesh for the density and further k-points of its own for the field's response): 6.2 min on 16 vCPUs (AMD EPYC).", "Together these used 6.7 vCPU-hours."]}}